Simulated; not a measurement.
{"formula": "HfTiPd", "space_group": "I4mm", "property": "optical response and colour of a metal", "method": {"name": "r²SCAN", "program": "dft", "known_error": "In our tests on 21 metals, its reflectance near 633 nm missed the measured one by 4 percentage points in the median, but by 19 to 28 in copper, TiN and AuAl₂, and in an earlier test by 38 in VN."}, "notes": ["The spectrum is that of independent particles, without local fields or spin–orbit coupling. The free electrons' damping isn't calculated, but taken as 0.1 eV. The transitions between bands are smeared by 0.1 eV, and their lifetimes, which would smooth peaks and dips, are left out.", "A reflectance is a flat surface's at normal incidence, and the colour is that of its mirror reflection in daylight. They and ε are means over polarisations. The film is free-standing and has that mean ε, and the sunlight is AM1.5G. The sphere is far smaller than the wavelength, and a value for a range is a mean over photon energy.", "The lowest plasmon is taken as the first energy at which ε₁ rises through zero with an ε₂ under 2, or under 5 if that zero is sharp. The strongest peak of energy loss can lie far higher. Over 8 eV ε₁ often grazes zero, so the plasmon can be many eV wide, and another zero could have counted. Its energy hasn't been tested against measurement."], "caution": "The crystal's structure or ground state is in some doubt; see the notes after the results.", "structure": {"cell": {"a": 3.194, "c": 10.355}, "sites": [["Hf", "2a", 0, 0, 0], ["Ti", "2a", 0, 0, 0.3212], ["Pd", "2a", 0, 0, 0.6702]], "relaxed_in": "r²SCAN", "starting_structure": "a calculated one from the Open Quantum Materials Database"}, "values": {"unscreened_plasma_energy_of_free_electrons_eV": 4.51, "least_unscreened_plasma_energy_over_polarisations_eV": 4.11, "polarisation_of_plasmon_and_onset": "across c", "lowest_plasmon_eV": 13.24, "interband_onset_eV": null, "reflectance_percent": {"450 nm": 57, "550 nm": 61, "633 nm": 61, "650 nm": 63}, "permittivity_at_633_nm": {"ε1": -7.1, "ε2": 24}, "interband_ε2": {"0.5 eV": 30, "0.75 eV": 37, "1 eV": 34, "1.25 eV": 31, "1.5 eV": 37, "2 eV": 23, "3 eV": 13, "5 eV": 10}, "plasmonic_quality_−ε1/ε2_at_633_nm": 0.29, "colour_CIELAB": {"L*": 82, "a*": -1, "b*": 2, "C*": 3}, "sunlight_absorbed_by_an_opaque_piece_percent": 39, "daylight_through_a_10_nm_film_percent": 19, "width_of_hyperbolic_range_eV": 0.0, "absorption_of_a_small_sphere_in_water_um2_per_um3": {"400 to 700 nm": 14, "700 to 1350 nm": 3.9}, "mean_interband_ε2_from_800_to_2500_nm": 34}, "ground_state": {"method": "r²SCAN", "program": "dft", "energy_above_hull_meV_per_atom": 18, "magnetic_order": "none"}, "notes_on_the_results": {"notes": ["The free electrons' plasma energy is 4.51 eV (4.7 across c and 4.1 along c). The plasmon is given for light polarised across c, where the crystal conducts best. That polarisation's ε₁ first rises through zero at 0.68 eV, but with an ε₂ of 31 that is too damped to count as a plasmon. The lowest zero that is sharp, or has little loss, is the plasmon at 13.24 eV.", "Up to 8 eV, the mean ε₂ of the transitions between bands has local peaks of 40 at 0.8 eV, 40 at 1.6 eV, 13 at 4.7 eV and 6.6 at 7.2 eV. For light polarised across c, the ε₂ of the transitions between bands is already over 1 at 0.3 eV, the lowest energy that is looked at, so no onset is given. A clear window, in which it stays under 1 just above the plasmon, is looked for only where the plasmon lies under 5 eV.", "At 633 nm, by axis, ε is −11 + 28i across c and 0.37 + 17i along c. Depending on the polarisation, it reflects 67% across c and 51% along c, a contrast of 16 points.", "Between 0.5 and 5 eV, a small sphere of it in water absorbs with its most prominent peak at 3.43 eV, where its cross-section for each volume is 40 μm² per μm³ and ε is −1.7 + 8.4i for the polarisation that absorbs most. By 5 eV that cross-section has risen further, to 51. The sphere's plasmon needs ε₁ near −3.5 and a small ε₂.", "From 0.69 eV to 1.46 eV, ε₁ is negative for one polarisation and positive for another, and that is the widest of several such stretches. But to count as hyperbolic it has to be larger in size than ε₂ in both, and no such range is 0.05 eV wide. Within that stretch it comes nearest at 1.09 eV, where ε is 9.9 + 33i across c and −9.2 + 31i along c.", "The remaining notes are on the crystal's structure and ground state.", "Another structure of this formula, one from Alexandria in space group P4/nmm, lies 5 meV per atom below the crystal."]}, "run_times": {"this_property": ["r²SCAN single point with independent-particle optics (3 atoms, 1,125 k-points, 61 bands, k·p interpolation between the k-points): 52 s on 4 vCPUs (AMD EPYC)."]}}